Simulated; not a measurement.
{"formula": "NiMnF6", "space_group": "R-3", "property": "lattice thermal conductivity", "of": {"temperature_K": 300}, "method": {"name": "the phonons' Boltzmann equation with three-phonon, four-phonon and isotope scattering but none by spins, and wave-like tunnelling between branches, on forces from r²SCAN+U", "program": "The DFT code, phono3py 4.13 and FourPhonon 1.3, with our own scripts for the force constants", "known_error": "In our test of r²SCAN near 300 K on 44 crystals that are bonded in three dimensions, it lay typically 13% above single crystals' measured values and 50% above polycrystals', and one in ten was off by a factor of 2. None of those was a metal or a magnet, or held hydrogen."}, "notes": ["The crystal is taken as perfectly ordered, and any mixing of its elements on one kind of site, as in a solid solution, would usually lower the conductivity, and greatly if their masses differ widely.", "The conductivity is a mean over directions, for the perfect lattice as it is at 0 K, whether or not that survives to this temperature.", "The force constants were fitted to the forces in 170 randomly displaced supercells, with Born charges found by perturbation theory with PBEsol+U, on the crystal as relaxed in that, with a U of 3.9 eV on Mn and 6.2 eV on Ni.", "The forces are those of the ferromagnetic state that was calculated, at 0 K. Heat that the spins carry is left out, and so is their scattering of phonons. That scattering would lower the lattice's part, above all where the spins are disordered. In our test at 300 K, MnF₂, MnO and MnTe, and NiO and Fe₂O₃ with a U, came out at 0.7 to 1.4 times their measured conductivities, but Cr₂O₃ at 3.4 times.", "The strongest bonds set the cubic forces' share, which says little of a loosely held atom.", "The carriers' medians are weighted by the heat that each mode carries, and that of the free path needn't be the product of the other two. These medians follow whichever modes still carry the heat, so more scattering can raise them.", "Branches are counted from the lowest at each wavevector.", "The phonons' mesh has 1,089 wavevectors, and a listed mode's share of the heat is that of all its equivalent wavevectors together. The modes nearest Γ also stand for the longer waves that the mesh misses, so their shares, and those of the lowest frequencies, depend on the mesh.", "Tunnelling between branches is in the conductivity, and is left out of the shares of the heat and of the medians.", "The grains' walls are taken to scatter every phonon. The values by axis within one grain have the bulk crystal's tunnelling.", "The heat capacity and the diffusivity too are the vibrations' alone.", "Wavevectors q are in the reciprocal axes of the conventional cell.", "The remaining notes are on the crystal's structure and ground state.", "In our tests on five chlorides and bromides, the gap in r²SCAN with a U was up to 1.5 eV too narrow. We have tested no fluoride, whose gap may be several eV too narrow.", "r²SCAN+U can choose the wrong magnetic order, or give one to a crystal that really has none."], "structure": {"cell": {"a": 4.906, "c": 13.204}, "sites": [["Ni", "3a", 0, 0, 0], ["Mn", "3b", 0, 0, 0.5], ["F", "18f", 0.0184, 0.3796, 0.2461]], "relaxed_in": "r²SCAN+U (U = 2.4 eV on Ni and 1.7 eV on Mn)", "starting_structure": "a calculated one from the Materials Cloud three-dimensional crystals database, as copied in the data set Massive Atomic Diversity"}, "values": {"conductivity_W_per_m_K": 9.4, "conductivity_by_axis_W_per_m_K": {"a": 8.3, "b": 8.3, "c": 12}, "isotopically_pure_conductivity_W_per_m_K": 9.4, "conductivity_in_100_nm_grains_W_per_m_K": 6.6, "conductivity_by_axis_within_one_100_nm_grain_W_per_m_K": {"a": 5.9, "b": 5.9, "c": 8.0}, "frequency_below_which_heat_is_carried_in_100_nm_grains_cm-1": {"50%": 82, "90%": 199}, "percent_of_heat_by_the_lowest_three_branches_in_100_nm_grains": 83, "lattice_thermal_diffusivity_mm2_per_s": 3.3, "isochoric_heat_capacity_MJ_per_m3_K": 2.89, "heat_carriers": {"median_free_path_nm": 30, "median_speed_km_per_s": 3.3, "median_lifetime_ps": 8.9, "percent_of_heat_capacity_that_carries_half_the_heat": 1.8}, "frequency_below_which_heat_is_carried_cm-1": {"50%": 71, "90%": 156}, "percent_of_heat_by_frequency_cm-1": {"0 to 25": 9, "25 to 50": 22, "50 to 75": 22, "75 to 100": 22, "100 to 125": 11, "125 to 150": 3, "150 to 175": 2, "175 to 200": 1, "200 to 225": 1, "225 to 250": 1, "over 250": 5}, "percent_of_heat_by_branch": {"1": 41, "2": 31, "3": 16, "4": 1, "5": 1, "6": 2, "7 to 24": 8}, "modes_that_carry_the_most_heat": [{"branch": 1, "at": "q = (1/11, 0, 0)", "equivalent_wavevectors": 6, "frequency_cm-1": 21, "speed_km_per_s": 4.2, "lifetime_ps": 67, "percent_of_heat": 5.2}, {"branch": 2, "at": "q = (1/11, 0, 0)", "equivalent_wavevectors": 6, "frequency_cm-1": 25, "speed_km_per_s": 4.8, "lifetime_ps": 37, "percent_of_heat": 3.7}, {"branch": 3, "at": "q = (1/11, 0, 0)", "equivalent_wavevectors": 6, "frequency_cm-1": 35, "speed_km_per_s": 5.7, "lifetime_ps": 17, "percent_of_heat": 2.4}, {"branch": 2, "at": "q = (0, 1/11, 1/3)", "equivalent_wavevectors": 6, "frequency_cm-1": 33, "speed_km_per_s": 4.0, "lifetime_ps": 31, "percent_of_heat": 2.2}, {"branch": 1, "at": "q = (0, 1/11, 1/3)", "equivalent_wavevectors": 6, "frequency_cm-1": 28, "speed_km_per_s": 2.9, "lifetime_ps": 45, "percent_of_heat": 1.7}, {"branch": 1, "at": "q = (1/11, 0, 1/3)", "equivalent_wavevectors": 6, "frequency_cm-1": 26, "speed_km_per_s": 2.4, "lifetime_ps": 64, "percent_of_heat": 1.7}, {"branch": 3, "at": "q = (0, 0, 1/3)", "equivalent_wavevectors": 2, "frequency_cm-1": 44, "speed_km_per_s": 5.2, "lifetime_ps": 27, "percent_of_heat": 1.5}, {"branch": 2, "at": "q = (1/11, 1/11, 1/3)", "equivalent_wavevectors": 6, "frequency_cm-1": 42, "speed_km_per_s": 3.9, "lifetime_ps": 23, "percent_of_heat": 1.3}], "heat_capacity_weighted_anharmonic_linewidth_percent_of_frequency": 1.9, "cubic_forces_at_classical_thermal_displacements_percent_of_harmonic": 17, "four_phonon_percent_of_heat_carrying_phonons_scattering": 9, "tunnelling_percent_of_conductivity": 3}, "ground_state": {"method": "r²SCAN+U", "program": "dft", "energy_above_hull_meV_per_atom": 0, "magnetic_order": "ferromagnetic"}, "notes_on_the_results": {"notes": ["The conductivity would be 10% higher without four-phonon scattering, and unchanged in the relaxation-time approximation.", "Our own correction for the longest sound waves, which phono3py's mesh samples poorly, gives 10% of the conductivity.", "Tunnelling isn't calculated again for the mean values without four-phonon scattering, with one isotope of each element and in grains, but is held at 0.28 W/(m K).", "By the fitted force constants, the lowest optical mode at Γ is 143 cm⁻¹, with 100% of its kinetic energy on F; and the lowest mode of the waves that double the cell, at q = (0, 1/2, 1), is 89 cm⁻¹, with 43% of its kinetic energy on F, 31% on Ni and 26% on Mn.", "A separate calculation of its harmonic spectrum, by frozen waves, found no imaginary mode at its own wavevectors."]}, "run_times": {"this_property": ["Drawing of randomly displaced supercells: 1 s on 4 vCPUs (Intel Xeon).", "r²SCAN+U single point, 126 runs (spin-polarised): from 9 s (40 atoms, 2×2×2 k-mesh) to 33 s (32 atoms, 12 k-points) on 16 vCPUs, summing to 34 min.", "r²SCAN+U single point, 48 runs (spin-polarised): from 17 s (24 atoms, 12 k-points) to 38 s (40 atoms, 6 k-points) on 4 vCPUs (AMD EPYC), summing to 20 min.", "PBEsol+U single point, 2 runs (8 atoms, spin-polarised): 5 s (100 k-points) and 13 s (432 k-points) on 4 vCPUs (AMD EPYC).", "PBEsol+U relaxation (8 atoms, 100 k-points, spin-polarised, 7 steps): 10 s on 4 vCPUs (AMD EPYC).", "PBEsol+U single point with band energies, 3 runs (8 atoms, 432 k-points, spin-polarised): from 9 s (bands at 30 k-points) to 18 s (bands at 145 k-points) on 4 vCPUs (AMD EPYC), summing to 37 s.", "PBEsol+U DFPT permittivity and Born charges with their ground state (8 atoms, 196 k-points, spin-polarised): 69 s on 16 vCPUs (AMD EPYC).", "phono3py and FourPhonon, phonon Boltzmann transport with three-phonon scattering and randomly sampled four-phonon processes, after a fit of force constants to given forces (8 atoms, 1,089 three-phonon q-points): 2.7 min on 16 vCPUs (Intel Xeon).", "Together these used 11 vCPU-hours."]}}